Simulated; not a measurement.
{"formula": "Pd3Ag2As2", "space_group": "C2/m", "property": "core-level shift in X-ray photoemission", "of": {"line": "Pd 3d", "reference": "palladium, in space group 225"}, "method": {"name": "r²SCAN without spin–orbit coupling, with a core electron lifted to the Fermi level on one atom in a supercell of 42 atoms, and the valence electrons relaxed (ΔSCF). Our own script subtracts the reference crystal's result", "program": "VASP 6.6.1", "known_error": "In our tests on 43 lines of metals it missed the measured shifts by 0.3 eV on average, and Pd's and Pt's in intermetallics were about 0.6 too high."}, "notes": ["The sites of Pd are numbered as the structure lists them, and a value without a site is the mean over its atoms.", "A positive shift is a higher binding energy than the reference's. The initial-state part is from the level's depth in the ground state, and the screening part is positive where the hole is screened less well than in the reference. Satellites, vibrations and surfaces are left out.", "The level's depth is from the crystal's own cell, and the screening part from two runs of the supercell with the same settings, with the hole and without. There the hole's atom is a species of its own, and the others may have softer PAW files.", "The reference was calculated at its measured structure."], "values": {"binding_energy_from_the_fermi_level_eV": 336.29, "binding_energy_shift_eV": 1.21, "initial_state_part_eV": 0.6, "screening_part_eV": 0.61, "binding_energy_from_the_fermi_level_by_site_eV": {"Pd1": 336.35, "Pd2": 336.26}, "binding_energy_shift_by_site_eV": {"Pd1": 1.27, "Pd2": 1.18}, "initial_state_part_by_site_eV": {"Pd1": 0.65, "Pd2": 0.58}, "screening_part_by_site_eV": {"Pd1": 0.62, "Pd2": 0.6}, "counted_from": "the Fermi level", "reference_counted_from": "the Fermi level"}, "structure": {"cell": {"a": 11.727, "b": 3.169, "c": 7.022, "beta": 114.47}, "sites": [["Pd", "2a", 0, 0, 0], ["Pd", "4i", 0.1349, 0, 0.4421], ["Ag", "4i", 0.4129, 0, 0.2643], ["As", "4i", 0.3165, 0, 0.7965]], "relaxed_in": "r²SCAN", "starting_structure": "a calculated one from the Alexandria database"}, "ground_state": {"method": "r²SCAN", "program": "our DFT code", "energy_above_hull_meV_per_atom": 66, "magnetic_order": "none"}, "run_times": {"this_property": ["VASP, r²SCAN ground state with its core levels, 2 runs: 15 s (1 atom, 24×24×24 k-mesh) and 3.4 min (7 atoms, 756 k-points) on 16 vCPUs.", "VASP, r²SCAN ΔSCF core-level binding energy from a ground state and a core-hole run, 3 runs: from 4.9 min (27 atoms, 4×4×4 k-mesh) to 19 min (42 atoms, 45 k-points) on 16 vCPUs, summing to 39 min.", "Together these used 11 vCPU-hours.", "Its runs, timed or not, include those on its reference."]}}